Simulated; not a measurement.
{"formula": "Rb2Ca2UO6", "space_group": "C2/m", "property": "orbital make-up of the electronic states", "method": {"name": "r²SCAN, with Löwdin's projections of the states", "program": "our DFT code", "known_error": "In our tests on 61 crystals, our DFT code and VASP agreed within 0.05 eV on a centre and 1 point on a share nine times in ten, but another choice of orbitals often changes a share by 10 to 60% of itself, and typically moves a centre by 0.1 eV, or by 0.3 for an early metal's d and 0.7 for a metal's p."}, "notes": ["Our DFT code projects the states on free atoms' orbitals, made orthogonal by Löwdin's method, and our own script averages over energy, so counts and shares are approximate.", "A shell's centre is the mean energy of the middle 80% of its filled states, over all its element's atoms, and its marks are the means around their 10% and 90% points. Its count includes its share of the bonds, so a formally empty shell has one too.", "What a shell has below the lowest energy that is counted, as in the 2s bands of N, O and F, is left out, so its count can be short.", "Energies are from the valence-band top, and states are counted down to −12 eV, or −17 for Rb 4p. A shell may have gaps between its marks, so its centre is a mean and needn't be a level. Weight in a distant band can pull a mark far out, and the centre too.", "In reality the 5f states of U are much changed by spin–orbit coupling and by correlation, which are left out, so their figures are only a rough guide.", "The shares of the highest filled and the lowest empty state are means over any states that are degenerate with them. Those within 0.3 eV can differ, since a flatter band nearby can outweigh that state.", "The rest of the states lies in shells that aren't named, such as most elements' outer s, or in no orbital, as between the atoms. Most metals' empty p shells aren't projected on, so their neighbours' counts and shares take in part of that weight.", "The empty d shell of Ca is projected on for the shares, and not for the counts.", "The d shells of Ca and U are wide enough to take in part of the neighbours' states, so their weight in the filled states can be too high.", "These states are calculated without spin–orbit coupling, which would split Rb 4p.", "The remaining notes are on the crystal's structure and ground state.", "Where empty 5f levels set the gap, that in r²SCAN can be far narrower than a hybrid functional's, and we haven't tested it against measurement.", "With spin–orbit coupling a gap in r²SCAN is usually too narrow, so it needn't be nearer the real one than the gap without."], "values": {"filled_shells": {"Rb 4p": {"electrons_per_atom": 6.0, "centre_eV": -9.8, "lower_mark_eV": -10.4, "upper_mark_eV": -9.4}, "U 6d": {"electrons_per_atom": 1.8, "centre_eV": -2.62, "lower_mark_eV": -3.0, "upper_mark_eV": -2.1}, "U 5f": {"electrons_per_atom": 2.5, "centre_eV": -1.39, "lower_mark_eV": -2.0, "upper_mark_eV": -0.3}, "O 2p": {"electrons_per_atom": 4.9, "centre_eV": -1.48, "lower_mark_eV": -2.7, "upper_mark_eV": -0.3}}, "shares_within_0.3_eV_of_the_valence_band_top_percent": {"O 2p": 80, "U 5f": 8, "Ca 3d": 3, "the rest": 9}, "shares_within_0.3_eV_of_the_conduction_band_bottom_percent": {"U 5f": 98, "O 2p": 1, "Ca 3d": 1, "the rest": 1}, "shares_of_the_highest_filled_state_percent": {"O 2p": 77, "U 5f": 9, "Ca 3d": 4, "the rest": 9}, "shares_of_the_lowest_empty_state_percent": {"U 5f": 97, "Ca 3d": 1, "O 2p": 1, "the rest": 1}}, "structure": {"cell": {"a": 6.042, "b": 10.266, "c": 6.891, "beta": 108.34}, "sites": [["Rb", "4g", 0, 0.175, 0], ["Ca", "4h", 0, 0.3358, 0.5], ["U", "2c", 0, 0, 0.5], ["O", "4i", 0.2334, 0, 0.3313], ["O", "8j", 0.2055, 0.1526, 0.6676]], "relaxed_in": "r²SCAN", "starting_structure": "a calculated one from the Alexandria database"}, "ground_state": {"method": "r²SCAN", "program": "our DFT code", "energy_above_hull_meV_per_atom": 34, "magnetic_order": "none"}, "notes_on_the_results": {"notes": ["The highest energy at which Rb 4p holds most of the states is −9.34 eV, and the next band begins 6.20 eV above that."]}, "run_times": {"this_property": ["Our DFT code, r²SCAN single point with density of states, 2 runs (11 atoms, 100 k-points, 1,089-point k-mesh for the density of states): 33 to 36 s each on 16 vCPUs (Intel Xeon).", "Of these, the runs added for the analysis of the shells (methods run: r²SCAN) used 8.8 vCPU-minutes.", "Of these, the runs added for the analysis of the band edges (methods run: r²SCAN) used 9.6 vCPU-minutes.", "A calculation may also rest on runs that weren't added for it."]}}